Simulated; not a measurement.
{"formula": "Li2CeVO4", "space_group": "I-4m2", "property": "magnetic ground state among collinear orders", "method": {"name": "r²SCAN+U (U = 1 eV on Ce and 1 eV on V)", "program": "dft", "known_error": "On oxides and halides with a U in our tests, it told rightly whether a magnet has a net moment or is an antiferromagnet in 158 of 184, missed measured ordered moments by 0.3 μB on average, and gave an order to 10 of 11 that really have none."}, "notes": ["The moments are spins alone, and a site's is that within a sphere whose radius is about 0.4 of its atom's shortest bond.", "In our tests on oxides, the gap in r²SCAN with a U missed measured ones by 0.5 eV on average, and was about as often too wide as too narrow."], "caution": "Some of these results are doubtful; see the notes after them.", "values": {"magnetic_order": "antiferromagnetic", "kind_of_order_is_decided_in_this_method": true, "net_moment_μB_per_formula_unit": 0.0, "site_moments_μB": {"V": [2.05, -2.05]}, "list_of_orders": [{"order": "the ground state's order (spins opposed in all of the V–V pairs at 4.45 Å and half at 5.47 Å)", "energy_meV_per_magnetic_atom": -51}, {"order": "spins opposed in half of the V–V pairs at 4.45 Å and half at 5.47 Å", "energy_meV_per_magnetic_atom": -25}, {"order": "parallel spins", "energy_meV_per_magnetic_atom": 0}, {"order": "spins opposed in none of the V–V pairs at 4.45 Å and all at 5.47 Å", "energy_meV_per_magnetic_atom": 5.9}]}, "structure": {"cell": {"a": 4.443, "c": 8.944}, "sites": [["Li", "2a", 0, 0, 0], ["Li", "2c", 0, 0.5, 0.25], ["Ce", "2b", 0, 0, 0.5], ["V", "2d", 0, 0.5, 0.75], ["O", "4e", 0, 0, 0.2467], ["O", "4f", 0, 0.5, 0.5148]], "relaxed_in": "r²SCAN+U (U = 1 eV on Ce and 1 eV on V)", "starting_structure": "a calculated one from the Alexandria database"}, "ground_state": {"method": "r²SCAN+U", "program": "dft", "energy_above_hull_meV_per_atom": 126}, "notes_on_the_results": {"notes": ["By their coarse meshes of k-points, the list's energies can be several meV off.", "Spins are opposed in all of the V–V pairs at 4.44 Å and in half at 5.47 Å. The spins form alternating (110) layers, 3.1 Å apart. The pairs that O bridges at over 140° are V–O–V at 4.44 Å (178°), all opposed.", "This is the lowest state found from five collinear starts. The list's distances and energies, per V, are from rougher runs with fewer k-points, on the structure relaxed from parallel spins. With the two compared states relaxed and with the full k-points, this state lies 53 meV per V below parallel spins. The list leaves out the state without moments, which lies at +2076."]}}